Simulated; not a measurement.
{"formula": "Zr7Co2Au2", "space_group": "Imm2", "property": "relaxed structure and formation energy", "method": {"name": "r²SCAN", "program": "our DFT code", "known_error": "On alloys and other crystals with few anions or none in our tests, it missed measured formation enthalpies by 0.05 eV per atom and volumes by 1.5% on average. Its competing phases and elements may have used any of our builds. Put on one zero, their energies agreed within 0.13 meV per atom in nine of ten, but about one magnetic run in fifty ended in another state."}, "notes": ["A learned potential took the relaxation's first steps, and DFT finished it. No distortion of lower symmetry was looked for, except any that an order of spins or orbitals brings, so the crystal may be unstable against one.", "The values with spin–orbit coupling rest on a further run, with no atom moved. All the others leave it out. In our tests on six compounds, our DFT code and VASP differed by 0.01 eV per atom on average in the coupling's effect on the formation energy.", "The hull is built from a list of measured and predicted phases of these elements, in the same method. Most of those were relaxed by a learned potential and then loosely by DFT, which in a few left the potential's cell as it was.", "In our tests the cohesive energies of 22 transition metals missed by 0.4 eV per atom on average, and a compound carries its elements' errors in proportion.", "The states at the Fermi level are averaged over about 0.1 eV.", "A label such as Zr1 counts that element's sites, in the structure's order.", "The formation energy is relative to ω-Zr (lower in r²SCAN than its usual form), ferromagnetic fcc Co (lower in r²SCAN than its usual form) and fcc Au.", "Our list of phases has no other structure of this formula, so none was compared.", "r²SCAN puts the magnetic metals Cr, Fe and Co too low in energy beside many of their compounds, so one that has been made can seem unstable, most of all where that element is among its competing phases. In our tests, the formation energies of CoSb, Co₂P, Zr₂Co, HfCo₂, FeGe, FeSi and Cr₃Si lay about 0.1 to 0.2 eV per atom above measured ones, but those of Pt's alloys with Cr or Fe (CrPt₃, FePt, FePt₃ and Fe₃Pt) lay about as far below."], "values": {"formation_energy_eV_per_atom": -0.292, "energy_above_hull_meV_per_atom": 83, "cohesive_energy_eV_per_atom": 5.4, "band_gap_eV": 0.0, "states_at_fermi_level_per_eV_per_atom": 0.78, "unenhanced_sommerfeld_coefficient_mJ_per_K2_per_mol_of_atoms": 1.85, "density_g_per_cm3": 8.64, "volume_Å3_per_atom": 20.1, "magnetic_order": "none", "formation_energy_with_spin_orbit_eV_per_atom": -0.31, "band_gap_with_spin_orbit_eV": 0.0, "states_at_fermi_level_with_spin_orbit_per_eV_per_atom": 0.81, "dimensions_of_bonding": 3, "is_polar": true, "nearest_neighbours_Å": {"Zr–Co": 2.52, "Zr–Au": 2.85}, "neighbours": {"Zr1": "3 Au (2 at 2.93 and 1 at 3.13 Å), 10 Zr (2 at 3.33, 4 at 3.35 and 4 at 3.37 Å) and 2 Co at 3.42 Å", "Zr2": "2 Co at 2.57 Å (81° apart), 3 Au (1 at 2.88 and 2 at 2.90 Å) and 9 Zr at 3.28 to 3.69 Å", "Zr3": "3 Co (2 at 2.52 and 1 at 3.09 Å, the nearest two 83° apart), 1 Au at 2.92 Å and 10 Zr at 3.27 to 3.35 Å", "Zr4": "2 Co at 2.60 Å, 2 Au at 2.85 Å and 10 Zr at 3.27 to 3.67 Å [1 more Co at 3.56 Å]", "Co": "8 Zr (6 at 2.52 to 2.60 and 2 at 3.09 to 3.42 Å) and 2 Co at 3.33 Å", "Au1": "7 Zr (4 at 2.85, 2 at 2.88 and 1 at 3.13 Å) and 2 Au at 3.33 Å", "Au2": "8 Zr (4 at 2.90, 2 at 2.92 and 2 at 2.93 Å) and 2 Au at 3.33 Å"}, "lowest_mixture_of_other_formulas": [{"formula": "Zr3Au", "space_group": "Pm-3n", "share_of_atoms": 0.364, "formation_energy_eV_per_atom": -0.375, "structure_is_from": "the Materials Project"}, {"formula": "ZrCo", "space_group": "Pm-3m", "share_of_atoms": 0.364, "formation_energy_eV_per_atom": -0.318, "structure_is_from": "the Materials Project"}, {"formula": "Zr2Au", "space_group": "I4/mmm", "share_of_atoms": 0.273, "formation_energy_eV_per_atom": -0.452, "structure_is_from": "the Materials Project"}], "energy_above_that_mixture_meV_per_atom": 83}, "structure": {"cell": {"a": 3.335, "b": 14.351, "c": 9.238}, "sites": [["Zr", "2a", 0, 0, 0], ["Zr", "4d", 0, 0.1285, 0.4224], ["Zr", "4d", 0, 0.3149, 0.6285], ["Zr", "4d", 0, 0.3564, 0.2756], ["Co", "4d", 0, 0.2352, 0.9387], ["Au", "2a", 0, 0, 0.6614], ["Au", "2b", 0, 0.5, 0.7601]], "relaxed_in": "r²SCAN", "before_relaxation": {"source": "a calculated one from the Alexandria database", "space_group": "Imm2", "cell": {"a": 3.348, "b": 14.523, "c": 9.2}, "sites": [["Zr", "2a", 0, 0, 0], ["Zr", "4d", 0, 0.1305, 0.4296], ["Zr", "4d", 0, 0.3174, 0.6348], ["Zr", "4d", 0, 0.3521, 0.2745], ["Co", "4d", 0, 0.2347, 0.9447], ["Au", "2a", 0, 0, 0.669], ["Au", "2b", 0, 0.5, 0.7663]]}}, "notes_on_the_results": {"notes": ["No lower state came from starting with parallel or opposed spins."]}, "run_times": {"relaxation_and_ground_state": ["The learned potential PET-OMat, first guess at the structure, which DFT may not use (11 atoms): 9 s on 4 vCPUs (AMD EPYC).", "Our DFT code, r²SCAN single point, 4 runs (11 atoms): from 20 s (216 k-points, light settings) to 45 s (432 k-points) on 4 vCPUs (AMD EPYC), summing to 2.1 min.", "Our DFT code, r²SCAN single point, 8 runs (spin-polarised, light settings): from 17 s (11 atoms, 216 k-points) to 75 s (22 atoms, 144 k-points) on 16 vCPUs (AMD EPYC), summing to 5.2 min.", "Our DFT code, r²SCAN relaxation (11 atoms, 192 k-points, 7 steps): 22 s on 16 vCPUs (AMD EPYC).", "Our DFT code, r²SCAN single point with band energies (11 atoms, 216 k-points, bands at 204 k-points): 30 s on 16 vCPUs (AMD EPYC).", "Our DFT code, r²SCAN single point with density of states (11 atoms, 108 k-points, 864-point k-mesh for the density of states): 18 s on 16 vCPUs (AMD EPYC).", "Our DFT code, r²SCAN+SOC single point with density of states (11 atoms, 108 k-points, 864-point k-mesh for the density of states): 58 s on 16 vCPUs (AMD EPYC).", "Together these used 2.1 vCPU-hours."]}}